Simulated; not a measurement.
{"formula": "CrAgAl2", "space_group": "P4/mmm", "property": "relaxed structure and formation energy", "method": {"name": "r²SCAN", "program": "dft", "known_error": "On magnetic metals in our tests, it missed measured formation enthalpies by 0.08 eV per atom and volumes by 2% on average. Its competing phases and elements may have used any of our builds. Put on one zero, their energies agreed within 0.13 meV per atom in nine of ten, but about one magnetic run in fifty ended in another state."}, "notes": ["A learned potential took the relaxation's first steps, and DFT finished it. No distortion of lower symmetry was looked for, except any that an order of spins or orbitals brings, so the crystal may be unstable against one.", "The hull is built from a list of measured and predicted phases of these elements, in the same method. Most of those were relaxed by a learned potential and then loosely by DFT, which in a few left the potential's cell as it was.", "In our tests the cohesive energies of 22 transition metals missed by 0.4 eV per atom on average, and a compound carries its elements' errors in proportion.", "The states at the Fermi level are averaged over about 0.1 eV.", "The formation energy is relative to antiferromagnetic bcc Cr, fcc Ag and fcc Al.", "Our list of phases has no other structure of this formula, so none was compared.", "r²SCAN puts the magnetic metals Cr, Fe and Co too low in energy beside many of their compounds, so one that has been made can seem unstable, most of all where that element is among its competing phases. In our tests, the formation energies of CoSb, Co₂P, Zr₂Co, HfCo₂, FeGe, FeSi and Cr₃Si lay about 0.1 to 0.2 eV per atom above measured ones, but those of Pt's alloys with Cr or Fe (CrPt₃, FePt, FePt₃ and Fe₃Pt) lay about as far below.", "r²SCAN can give a metal moments that are too large, or that the real one lacks, and can choose the wrong order."], "structure": {"cell": {"a": 2.929, "c": 7.034}, "sites": [["Cr", "1a", 0, 0, 0], ["Ag", "1b", 0, 0, 0.5], ["Al", "2h", 0.5, 0.5, 0.2256]], "relaxed_in": "r²SCAN", "before_relaxation": {"source": "a calculated one from the Alexandria database", "space_group": "P4/mmm", "cell": {"a": 2.952, "c": 6.995}, "sites": [["Cr", "1a", 0, 0, 0], ["Ag", "1b", 0, 0, 0.5], ["Al", "2h", 0.5, 0.5, 0.2222]]}}, "values": {"formation_energy_eV_per_atom": -0.083, "energy_above_hull_meV_per_atom": 84, "cohesive_energy_eV_per_atom": 3.47, "band_gap_eV": 0.0, "states_at_fermi_level_per_eV_per_atom": 0.24, "unenhanced_sommerfeld_coefficient_mJ_per_K2_per_mol_of_atoms": 0.56, "density_g_per_cm3": 5.89, "volume_Å3_per_atom": 15.08, "magnetic_order": "antiferromagnetic", "kind_of_order_is_decided_in_this_method": true, "net_moment_μB_per_formula_unit": 0.0, "dimensions_of_bonding": 3, "is_polar": false, "nearest_neighbours_Å": {"Cr–Al": 2.61, "Ag–Al": 2.83}, "neighbours": {"Cr": "8 Al at 2.61 Å and 4 Cr at 2.93 Å [distorted cuboctahedron]", "Ag": "8 Al at 2.83 Å and 4 Ag at 2.93 Å [cuboctahedron]", "Al": "4 Cr at 2.61 Å, 4 Ag at 2.83 Å and 4 Al at 2.93 Å"}, "shortest_distances_of_other_pairs_Å": {"Cr–Ag": 3.52}, "lowest_mixture_of_other_formulas": [{"formula": "CrAl3", "space_group": "I4/mmm", "share_of_atoms": 0.375, "formation_energy_eV_per_atom": -0.201, "structure_is_from": "the Materials Project"}, {"formula": "Ag4Al", "space_group": "P2_13", "share_of_atoms": 0.312, "formation_energy_eV_per_atom": -0.062, "structure_is_by_analogy": true}, {"formula": "CrAl", "space_group": "Pm-3m", "share_of_atoms": 0.312, "formation_energy_eV_per_atom": -0.232, "structure_is_by_analogy": true}], "energy_above_that_mixture_meV_per_atom": 84}, "run_times": {"relaxation_and_ground_state": ["The learned potential PET-OMat, first guess at the structure, which DFT may not use (4 atoms): 7 s on 4 vCPUs (AMD EPYC).", "r²SCAN single point, 10 runs: from 5 s (4 atoms, 144 k-points, spin-polarised) to 17 s (16 atoms, 144 k-points, spin-polarised, light settings) on 4 vCPUs (AMD EPYC), summing to 87 s.", "r²SCAN single point, 4 runs (spin-polarised): from 7 s (8 atoms, 1,728 k-points) to 11 s (16 atoms, 180 k-points, light settings) on 16 vCPUs (AMD EPYC), summing to 34 s.", "r²SCAN relaxation (4 atoms, 600 k-points, spin-polarised, 5 steps): 12 s on 4 vCPUs (AMD EPYC).", "r²SCAN relaxation, 6 runs (spin-polarised): from 8 s (8 atoms, 300 k-points, 5 steps) to 24 s (8 atoms, 1,728 k-points, 4 steps) on 16 vCPUs (AMD EPYC), summing to 84 s.", "r²SCAN single point with band energies (8 atoms, 1,728 k-points, bands at 198 k-points, spin-polarised): 18 s on 16 vCPUs (AMD EPYC).", "Together these used 43 vCPU-minutes."]}}